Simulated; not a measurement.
{"formula": "Sr2Pt2Au", "space_group": "C2/c", "property": "optical response and colour of a metal", "method": {"name": "r²SCAN", "program": "dft", "known_error": "In our tests on 21 metals, its reflectance near 633 nm missed the measured one by 4 percentage points in the median, but by 19 to 28 in copper, TiN and AuAl₂, and in an earlier test by 38 in VN."}, "notes": ["The spectrum is that of independent particles, without local fields or spin–orbit coupling. The free electrons' damping isn't calculated, but taken as 0.1 eV. The transitions between bands are smeared by 0.1 eV, and their lifetimes, which would smooth peaks and dips, are left out.", "A reflectance is a flat surface's at normal incidence, and the colour is that of its mirror reflection in daylight. They and ε are means over polarisations. The film is free-standing and has that mean ε, and the sunlight is AM1.5G. The sphere is far smaller than the wavelength, and a value for a range is a mean over photon energy.", "r²SCAN puts the filled d bands of Au too high, so any transitions from them begin too low, in a true metal by some tenths of an eV.", "The lowest plasmon is taken as the first energy at which ε₁ rises through zero with an ε₂ under 2, or under 5 if that zero is sharp. The strongest peak of energy loss can lie far higher. Over 8 eV ε₁ often grazes zero, so the plasmon can be many eV wide, and another zero could have counted. Its energy hasn't been tested against measurement."], "values": {"unscreened_plasma_energy_of_free_electrons_eV": 3.1, "least_unscreened_plasma_energy_over_polarisations_eV": 2.57, "polarisation_of_plasmon_and_onset": "in the direction in which the crystal conducts best", "lowest_plasmon_eV": 9.44, "interband_onset_eV": null, "reflectance_percent": {"450 nm": 43, "550 nm": 46, "633 nm": 47, "650 nm": 47}, "permittivity_at_633_nm": {"ε1": 1.9, "ε2": 15}, "interband_ε2": {"0.5 eV": 28, "0.75 eV": 30, "1 eV": 26, "1.25 eV": 16, "1.5 eV": 15, "2 eV": 14, "3 eV": 9.8, "5 eV": 7.3}, "colour_CIELAB": {"L*": 73, "a*": 0, "b*": 3, "C*": 3}, "sunlight_absorbed_by_an_opaque_piece_percent": 51, "daylight_through_a_10_nm_film_percent": 32, "width_of_hyperbolic_range_eV": 0.0, "absorption_of_a_small_sphere_in_water_um2_per_um3": {"400 to 700 nm": 18, "700 to 1350 nm": 7.1}, "mean_interband_ε2_from_800_to_2500_nm": 23}, "structure": {"cell": {"a": 9.901, "b": 5.772, "c": 8.568, "beta": 104.47}, "sites": [["Sr", "8f", 0.1502, 0.1419, 0.152], ["Pt", "8f", 0.1334, 0.3632, 0.5051], ["Au", "4e", 0, 0.658, 0.25]], "relaxed_in": "r²SCAN", "starting_structure": "a calculated one from the Alexandria database"}, "ground_state": {"method": "r²SCAN", "program": "dft", "energy_above_hull_meV_per_atom": 36, "magnetic_order": "none"}, "notes_on_the_results": {"notes": ["The free electrons' plasma energy is 3.10 eV (3.7 at 13° from a, 2.9 along b and 2.6 at 28° from c). The plasmon is given for light polarised in the direction in which the crystal conducts best. That polarisation's ε₁ first rises through zero at 7.10 eV, but with an ε₂ of 2.4 that is too damped to count as a plasmon. With such a loss a zero counts only if its width is under a fifth of its energy, and this one's width is 5.97 eV. The lowest zero that is sharp, or has little loss, is the plasmon at 9.44 eV.", "For light polarised in the direction in which the crystal conducts best, the ε₂ of the transitions between bands is already over 1 at 0.3 eV, the lowest energy that is looked at, so no onset is given. A clear window, in which it stays under 1 just above the plasmon, is looked for only where the plasmon lies under 5 eV.", "At 633 nm, by axis, ε is −3.8 + 16i at 21° from a, 4.4 + 13i along b and 5.1 + 16i at 36° from c. Depending on the polarisation, the reflectance runs from 42 to 54%, a contrast of 12 points.", "The absorption of a small sphere of it in water has no strong, clear peak between 0.5 and 5 eV, but rises to 74 μm² per μm³ by 5 eV. The sphere's plasmon needs ε₁ near −3.5 and a small ε₂.", "From 0.41 eV to 5.08 eV, ε₁ is negative for one polarisation and positive for another, and that is the widest of several such stretches. But to count as hyperbolic it has to be larger in size than ε₂ in both, and no such range is 0.05 eV wide. Within that stretch it comes nearest at 3.95 eV, where ε is −3.0 + 6.5i at 35° from c and 3.5 + 7.6i along b."]}, "run_times": {"this_property": ["r²SCAN single point with independent-particle optics (10 atoms, 288 k-points, 144-point k-mesh for the optics, 183 bands, k·p interpolation between the k-points): 57 s on 16 vCPUs (AMD EPYC)."]}}